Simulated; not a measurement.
{"material": "amorphous Zr₆₅Ta₃₅ oxide", "family": "amorphous high-κ oxides", "design": {"base": "Ta", "second": "Zr", "second_percent": 65, "third": null, "third_percent": 0, "fourth": null, "fourth_percent": 0, "nitrogen": 0}, "nominal_atomic_percent": {"O": 68.5, "Ta": 11.02, "Zr": 20.47}, "method": "One cell of this glass, which learned potentials quenched from the melt and DFT then relaxed. One cell's values scatter about the glass's. Springs kept the hot anions from pairing. So fast a quench leaves more disorder than a real glass has, and the composition may really crystallise or unmix. VASP then calculated the cells in r²SCAN+rVV10 at one k-point, without spin. A cell counts as relaxed if no force is over 0.15 eV/Å. A learned potential proposes how the ions follow a strain or a field, and directions in which it slides are pinned. That can leave one cell's modulus a fifth too high. The moduli are Voigt's averages, an upper bound. Neighbours are counted within 1.32 times the cation's usual distance to its three nearest anions, and their means are over the cations. The mean bond length averages each kind of bond's median. The formation energy is from the elements' crystals and molecules, whose runs had their own cutoff and k-meshes, with no correction. The electrons' responses are plain r²SCAN's. The spectrum is of independent electrons on a finer mesh, with the empty bands raised by HSE06's shift. Tauc's line is fitted where α is 30,000 to 200,000 per cm, and no gap is given where it ends well below the cells' lowest transitions. The index is at 633 nm, from ε∞ in a finite field, with that spectrum's dispersion.", "check_against_measurements": {"summary": "Against measurements on dense films and bulk glasses of oxides and oxynitrides, this method's mean error, and its root-mean-square error in a change, were: density 1% low and 5% (45 cases); Young's modulus 18% low and 21% (29 cases); index 1% high and 3% (34 cases); dielectric constant κ 3% low and 37% (76 cases); Tauc gap 13% low and 23% (31 cases, and 1 with no value). Over amorphous materials of all sorts, they were 1% high and 2% for 50 bond lengths, and 1% high and 13% for 53 coordination numbers. No formation energy or thermal conductivity was compared.", "properties": {"density": {"bar": "met", "least_change_taken_as_resolved": "12%"}, "Young's modulus": {"bar": "missed, with an error in a change of 21% (23% among films), against a bar of 11% and 64% for predicting no change", "least_change_taken_as_resolved": "26%"}, "refractive index": {"bar": "missed, with an error in a change of 4.1% among films, against a bar of 3.5% and 19% for predicting no change", "least_change_taken_as_resolved": "7%"}, "dielectric constant κ": {"bar": "missed, with an error in a change of 37% (45% among films), against a bar of 15% and 90% for predicting no change", "least_change_taken_as_resolved": "57%"}, "Tauc gap": {"bar": "missed, with an error in a change of 23%, against a bar of 9% and 39% for predicting no change", "least_change_taken_as_resolved": "26%"}, "mean bond length": {"bar": "missed, with an error in a change of 2.7% among films, against a bar of 2% and 22% for predicting no change", "least_change_taken_as_resolved": "4%"}, "mean coordination number": {"bar": "missed, with an error in a change of 13% (15% among films), against a bar of 10% and 69% for predicting no change", "least_change_taken_as_resolved": "17%"}}}, "known_limit": "In the comparison with measurements, five of nine films with much La or Zr had a calculated κ of 1.6 to 1.8 times the measured one, though two of LaLuO₃ had a third too little. So a rise in κ that comes from adding either may not be real.", "atoms_in_the_cell": {"O": 67, "Ta": 10, "Zr": 21}, "density_g_per_cm3": 6.675, "youngs_modulus_gpa": 147.446, "mean_coordination": 6.419, "mean_bond_length_angstrom": 2.096, "formation_energy_ev_per_atom": -3.443, "static_dielectric_constant": 24.637, "refractive_index": 2.22, "tauc_gap_ev": 4.762, "bulk_modulus_gpa": 140.398, "shear_modulus_gpa": 55.641, "electronic_dielectric_constant": 4.741, "hse06_gap_between_levels_at_gamma_ev": 4.506, "failures": [], "structure_from_the_learned_potential": {"cubic_cell_side_angstrom": 10.627, "positions_angstrom": {"O": [[0.424, 2.074, 4.369], [10.477, 7.85, 2.077], [4.536, 5.838, 7.679], [3.139, 1.684, 3.637], [6.409, 1.127, 8.531], [8.918, 3.901, 5.218], [4.716, 2.884, 0.311], [6.409, 3.394, 2.807], [6.761, 4.728, 0.184], [9.949, 7.75, 7.903], [8.598, 8.583, 3.924], [9.695, 0.892, 9.167], [1.988, 6.753, 3.037], [6.111, 6.199, 3.18], [5.624, 7.124, 9.976], [7.411, 6.128, 8.187], [8.38, 3.676, 9.118], [5.033, 7.725, 5.168], [4.34, 4.83, 5.086], [1.334, 4.38, 9.309], [4.101, 3.44, 8.697], [4.205, 7.628, 1.981], [5.696, 1.087, 2.234], [9.795, 10.077, 6.891], [8.75, 5.686, 2.668], [1.552, 6.906, 10.359], [7.411, 7.178, 1.006], [10.572, 10.154, 4.42], [0.131, 5.027, 1.502], [1.181, 8.229, 5.73], [6.959, 5.557, 5.745], [4.213, 4.848, 2.39], [8.51, 0.182, 2.05], [0.866, 9.708, 0.135], [2.443, 9.583, 2.735], [3.729, 5.391, 10.515], [7.386, 2.13, 0.262], [5.769, 9.96, 0.02], [8.8, 8.826, 10.337], [0.814, 1.036, 2.051], [3.306, 8.839, 10.569], [7.753, 0.469, 5.186], [10.185, 3.013, 0.283], [2.506, 10.583, 5.531], [8.445, 2.156, 6.978], [0.352, 2.293, 6.897], [4.788, 10.159, 3.983], [7.569, 8.231, 6.083], [3.43, 0.614, 0.966], [8.9, 3.067, 2.495], [9.303, 6.134, 10.015], [3.599, 2.322, 6.412], [2.381, 3.242, 1.378], [4.439, 8.489, 7.883], [10.157, 6.352, 4.921], [1.494, 9.875, 8.343], [0.934, 4.443, 3.764], [3.81, 0.209, 8.791], [6.525, 9.07, 2.555], [6.93, 8.69, 8.45], [2.079, 4.66, 6.586], [10.12, 4.771, 7.479], [6.243, 3.394, 7.333], [1.781, 1.898, 9.674], [2.128, 7.143, 7.922], [5.47, 10.581, 6.461], [5.73, 2.134, 5.035]], "Ta": [[0.094, 6.155, 3.094], [4.122, 0.963, 5.169], [7.489, 1.745, 2.016], [6.693, 1.542, 6.553], [2.385, 0.134, 10.119], [2.853, 3.647, 10.171], [1.46, 0.316, 3.615], [3.848, 4.216, 6.792], [5.529, 10.051, 8.852], [7.652, 7.341, 9.732]], "Zr": [[2.486, 8.97, 6.907], [9.756, 1.047, 5.72], [9.79, 8.333, 5.677], [8.082, 4.465, 7.094], [4.097, 6.38, 3.799], [10.149, 9.654, 8.974], [6.647, 9.25, 4.59], [8.485, 8.78, 1.917], [0.426, 6.252, 8.734], [0.373, 3.976, 5.671], [4.664, 9.764, 1.853], [10.319, 2.702, 8.878], [0.451, 3.028, 2.261], [8.878, 4.519, 0.601], [7.47, 4.79, 3.875], [5.507, 6.048, 1.166], [6.214, 3.136, 9.516], [4.375, 2.802, 2.268], [1.846, 8.077, 1.348], [6.041, 7.168, 6.937], [3.573, 7.08, 9.35]]}}, "structure_relaxed_by_dft": {"cubic_cell_side_angstrom": 10.607, "positions_angstrom": {"O": [[0.439, 2.067, 4.346], [10.459, 7.832, 2.078], [4.514, 5.827, 7.683], [3.131, 1.67, 3.633], [6.42, 1.131, 8.502], [8.907, 3.884, 5.207], [4.717, 2.883, 0.314], [6.404, 3.385, 2.808], [6.749, 4.72, 0.187], [9.899, 7.732, 7.9], [8.57, 8.559, 3.918], [9.671, 0.897, 9.16], [1.983, 6.748, 3.052], [6.102, 6.199, 3.179], [5.618, 7.123, 9.948], [7.389, 6.102, 8.177], [8.357, 3.665, 9.097], [5.0, 7.711, 5.159], [4.336, 4.808, 5.071], [1.342, 4.383, 9.293], [4.105, 3.416, 8.672], [4.185, 7.601, 1.958], [5.687, 1.088, 2.229], [9.752, 10.064, 6.88], [8.735, 5.683, 2.66], [1.569, 6.887, 10.344], [7.406, 7.149, 1.0], [10.546, 10.132, 4.411], [0.137, 5.014, 1.499], [1.164, 8.206, 5.727], [6.941, 5.545, 5.741], [4.201, 4.844, 2.384], [8.501, 0.175, 2.07], [0.86, 9.678, 0.133], [2.448, 9.56, 2.728], [3.734, 5.372, 10.486], [7.391, 2.124, 0.269], [5.758, 9.952, 0.008], [8.784, 8.811, 10.327], [0.82, 1.027, 2.019], [3.303, 8.848, 10.561], [7.731, 0.477, 5.161], [10.17, 3.015, 0.279], [2.489, 10.545, 5.509], [8.44, 2.159, 6.98], [0.367, 2.284, 6.871], [4.781, 10.149, 3.972], [7.536, 8.219, 6.071], [3.426, 0.645, 0.969], [8.899, 3.066, 2.492], [9.3, 6.119, 10.003], [3.559, 2.316, 6.403], [2.389, 3.236, 1.382], [4.434, 8.482, 7.872], [10.107, 6.336, 4.918], [1.494, 9.862, 8.331], [0.939, 4.438, 3.756], [3.807, 0.231, 8.781], [6.506, 9.049, 2.526], [6.93, 8.679, 8.433], [2.076, 4.673, 6.578], [10.105, 4.757, 7.471], [6.221, 3.392, 7.305], [1.783, 1.904, 9.652], [2.13, 7.124, 7.906], [5.45, 10.563, 6.46], [5.698, 2.136, 5.024]], "Ta": [[0.086, 6.134, 3.097], [4.104, 0.95, 5.179], [7.485, 1.742, 2.03], [6.691, 1.546, 6.534], [2.382, 0.133, 10.102], [2.857, 3.626, 10.152], [1.454, 0.318, 3.601], [3.848, 4.204, 6.781], [5.521, 10.033, 8.812], [7.645, 7.322, 9.702]], "Zr": [[2.481, 8.943, 6.892], [9.741, 1.052, 5.702], [9.75, 8.316, 5.671], [8.072, 4.453, 7.077], [4.064, 6.362, 3.784], [10.122, 9.639, 8.957], [6.622, 9.227, 4.562], [8.474, 8.752, 1.907], [0.435, 6.233, 8.72], [0.385, 3.969, 5.664], [4.652, 9.749, 1.832], [10.3, 2.7, 8.864], [0.449, 3.017, 2.246], [8.856, 4.516, 0.606], [7.447, 4.79, 3.875], [5.503, 6.043, 1.167], [6.211, 3.121, 9.5], [4.364, 2.785, 2.272], [1.839, 8.062, 1.352], [6.025, 7.146, 6.918], [3.574, 7.063, 9.342]]}}, "run_times": ["melt and quench on the learned potential PET-MAD-S 1.6 (with VASP's single points, to correct its pressure), 6 runs (98 to 102 atoms): 5,367 to 7,772 s each on 4 vCPUs (AMD EPYC).", "r²SCAN+rVV10 relaxation in VASP, 6 runs (98 to 102 atoms): 266 to 1,012 s each on 16 vCPUs (AMD EPYC, Intel Xeon).", "r²SCAN response to a field in VASP, 4 runs (98 to 102 atoms): 1,154 to 2,426 s each on 16 vCPUs (AMD EPYC, Intel Xeon).", "r²SCAN+rVV10 force constants in VASP, 4 runs (98 to 102 atoms): 425 to 1,110 s each on 16 vCPUs (AMD EPYC, Intel Xeon).", "r²SCAN+rVV10 elastic constants in VASP, 6 runs (98 to 102 atoms): 612 to 1,151 s each on 16 vCPUs (AMD EPYC, Intel Xeon).", "HSE06 levels in VASP, 4 runs (98 to 102 atoms): 190 to 300 s each on 16 vCPUs (AMD EPYC).", "r²SCAN optical spectrum in VASP, 4 runs (98 to 102 atoms): 568 to 972 s each on 16 vCPUs (AMD EPYC, Intel Xeon)."]}